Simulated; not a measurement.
{"material": "TiAs2", "space_group": "Pnnm (58)", "method": "Plane-wave PAW DFT in our DFT code, on a perfect, fully ordered crystal, which may really be disordered, or stable only at another pressure or temperature. The main method, r²SCAN, relaxed it at 0 K within its space group, and searched its primitive cell for a lower electronic or magnetic state. Its Fermi surface is in r²SCAN, PBEsol, LAK (the meta-GGA of Lebeda, Aschebrock and Kümmel), HSE06 and r²SCAN with spin–orbit coupling, all from that structure and any moments, with no further search. Spin–orbit coupling is left out unless it's named. The interpolated bands were cut into sheets at a row of energies, for a thermal mean at 295 K, and Chambers's formula was summed over the electrons' semiclassical orbits on them, without magnetic breakdown. Except in any section on phonons, the scattering isn't calculated. Every state is assumed to have either the same mean free path λ or the same relaxation time, whose size then cancels from the weak-field Hall coefficient. In r²SCAN with spin–orbit coupling the sheets are the program's coarser ones, since the run with the usual ones failed. The Hall tensors for assumed scattering in r²SCAN with spin–orbit coupling, at 295 K, and any bands' parts of them, come instead from further runs, in which our own code summed the weak-field limit of Chambers's formula over the sheets' triangles, with no orbits. Those sheets were cut at the usual accuracy, though in r²SCAN with spin–orbit coupling without the program's optional refinement.", "definitions": "The Hall tensor R is that of E = (R B) × J, and is negative for electrons. Its mean is a third of its trace. The Hall density is 1/|eR|, from that mean, and counts the carriers only for a single round pocket. ρλ is the resistivity times an equal path, and its mean is that of the mean conductivity. The Hall mobility is the size of the mean R over the mean resistivity, so in an anisotropic metal it mixes directions. It's left out where the anisotropy is extreme, or puts it above the mobility for every choice of axes. The ballistic conductance is per area of the named plane. x lies along a, y in the plane of a and b, and z at right angles to both.", "tests": "Our tests, as shares of a Hall tensor's largest component (or of 0.5e-10 m³/C, if that is more), for assumed scattering: in the main method, finer meshes and sheets moved about 4,000 metals' tensors at 0 K by a median 0.3%, about one in 100 by over 10%, and the worst by 56%. Our own sum over the triangles stands in for the orbits where the usual sheets failed, where ρλ differs over tenfold between directions, or where the tensors at 0 and 295 K lie very far apart. In PBEsol, VASP with BoltzTraP2 repeated 131 cells of up to 8 atoms within a median 2.5% for equal paths and 5% for equal times, though a tenth were over about 20% off, and the worst 73%. The finer settings moved the mean transverse magnetoresistance at 100 T nm by a median 0.3% of itself and up to 20%, where it's over 0.001%. HSE06's k-mesh is twice as coarse as the others', and neither it nor the phonons' meshes were tested.", "lab_check": "Our Hall coefficients missed their lab check, which was fixed beforehand for equal paths. In 15 nonmagnetic compounds at room temperature, two of them silicides and none an aluminide, the main method's differed from the measured ones by a median 59%, with one sign wrong, and 5 of 14 elements' signs were wrong too. For equal times the compounds' differed by 57%, with no sign wrong. With the phonons' own scattering they differed by 39%, with no sign wrong, in the 14 that gave a value. Most of the measurements are of films or were read off figures, and three doubtful ones were left out. Other studies of three of our worst misses, which we looked for only afterwards, differ from those used by up to tenfold and lie nearer to ours, so these figures may overstate our errors up to twofold.", "series": ["The As–Ti system: Hall coefficients"], "doubts": ["Some of these results are doubtful; see the notes after them."], "with_the_phonons'_scattering": "Its phonons weren't calculated, so its stability is unchecked too.", "Hall_coefficient_at_295_K_for_assumed_scattering_1e-10_m3_C": {"r²SCAN": {"equal_mean_free_paths": {"field along a": -5.35, "field along b": -0.846, "field along c": -42.2, "mean": -16.1}, "equal_relaxation_times": {"field along a": -20.9, "field along b": -4.77, "field along c": -45.4, "mean": -23.7}}, "PBEsol": {"equal_mean_free_paths": {"field along a": -4.34, "field along b": -0.014, "field along c": -36.8, "mean": -13.7}, "equal_relaxation_times": {"field along a": -18.7, "field along b": -4.45, "field along c": -38.4, "mean": -20.5}}, "LAK": {"equal_mean_free_paths": {"field along a": -6.58, "field along b": 2.4, "field along c": -44.3, "mean": -16.2}, "equal_relaxation_times": {"field along a": -21.5, "field along b": -2.34, "field along c": -48.2, "mean": -24.0}}, "HSE06": {"equal_mean_free_paths": {"field along a": 2.13, "field along b": -2.18, "field along c": -49.6, "mean": -16.6}, "equal_relaxation_times": {"field along a": -18.4, "field along b": -5.66, "field along c": -52.6, "mean": -25.6}}, "r²SCAN with spin–orbit coupling": {"equal_mean_free_paths": {"field along a": -4.75, "field along b": -2.0, "field along c": -43.7, "mean": -16.8}, "equal_relaxation_times": {"field along a": -21.7, "field along b": -6.38, "field along c": -46.9, "mean": -25.0}}}, "its_mean_for_equal_paths": {"sign": "All 5 methods with a value have it negative, though they share that assumption.", "range_across_methods_1e-10_m3_C": 3.1, "as_percent_of_their_mean_size": 20.0}, "from_that_mean": {"r²SCAN": {"sign": "as of electrons", "Hall_density_1e22_per_cm3": 0.387, "Hall_density_per_atom": 0.0665, "Hall_mobility_for_each_nm_of_path_cm2_V_s": 2.64}, "PBEsol": {"sign": "as of electrons", "Hall_density_1e22_per_cm3": 0.455, "Hall_density_per_atom": 0.0783, "Hall_mobility_for_each_nm_of_path_cm2_V_s": 2.44}, "LAK": {"sign": "as of electrons", "Hall_density_1e22_per_cm3": 0.386, "Hall_density_per_atom": 0.0664, "Hall_mobility_for_each_nm_of_path_cm2_V_s": 2.66}, "HSE06": {"sign": "as of electrons", "Hall_density_1e22_per_cm3": 0.377, "Hall_density_per_atom": 0.0648, "Hall_mobility_for_each_nm_of_path_cm2_V_s": 2.35}, "r²SCAN with spin–orbit coupling": {"sign": "as of electrons", "Hall_density_1e22_per_cm3": 0.371, "Hall_density_per_atom": 0.0637, "Hall_mobility_for_each_nm_of_path_cm2_V_s": 2.72}}, "by_band_in_r²SCAN_for_equal_paths": {"about": "The bands near the Fermi level, upwards in energy, but for those with next to no part. Two that a screw axis sticks together on a face of the zone count as one.", "bands": [{"percent_of_the_conductivity": 48.0, "part_of_the_mean_Hall_coefficient_1e-10_m3_C": 20.8}, {"percent_of_the_conductivity": 52.0, "part_of_the_mean_Hall_coefficient_1e-10_m3_C": -36.9}]}, "magnetoresistance": {"about": "The rise of the resistivity in a field, in % and to no finer than 0.001, for equal paths. It depends only on the field times the path. A mean is over fields and currents along x, y and z. These values have no lab check.", "transverse_mean": {"r²SCAN": {"100 T nm": 2.7, "1000 T nm": 77.0}, "PBEsol": {"100 T nm": 2.7, "1000 T nm": 73.0}, "LAK": {"100 T nm": 2.6, "1000 T nm": 76.0}, "HSE06": {"100 T nm": 3.1, "1000 T nm": 84.0}, "r²SCAN with spin–orbit coupling": {"100 T nm": 3.1, "1000 T nm": 78.0}}, "longitudinal_mean": {"r²SCAN": {"100 T nm": 1.0, "1000 T nm": 16.0}, "PBEsol": {"100 T nm": 1.0, "1000 T nm": 16.0}, "LAK": {"100 T nm": 0.97, "1000 T nm": 16.0}, "HSE06": {"100 T nm": 1.1, "1000 T nm": 15.0}, "r²SCAN with spin–orbit coupling": {"100 T nm": 0.89, "1000 T nm": 12.0}}, "in_r²SCAN_at_100_T_nm": {"field along x": {"current along x": 1.5, "current along y": 3.4, "current along z": 5.0}, "field along y": {"current along x": 1.8, "current along y": 0.57, "current along z": 1.7}, "field along z": {"current along x": 2.7, "current along y": 1.7, "current along z": 0.97}}}, "Fermi_surface": {"r²SCAN": {"rho_lambda_1e-16_ohm_m2": {"along a": 115.0, "along b": 42.7, "along c": 58.5, "mean": 61.0}, "mean_speed_1e5_m_s": 3.62, "ballistic_conductance_1e15_S_m2": {"(001)": 0.12, "(100)": 0.0805, "(010)": 0.152, "(110)": 0.108, "(101)": 0.119, "(011)": 0.124, "(111)": 0.121}}, "PBEsol": {"rho_lambda_1e-16_ohm_m2": {"along a": 106.0, "along b": 39.1, "along c": 54.3, "mean": 56.2}, "mean_speed_1e5_m_s": 3.43, "ballistic_conductance_1e15_S_m2": {"(001)": 0.13, "(100)": 0.0875, "(010)": 0.166, "(110)": 0.118, "(101)": 0.129, "(011)": 0.134, "(111)": 0.132}}, "LAK": {"rho_lambda_1e-16_ohm_m2": {"along a": 116.0, "along b": 42.4, "along c": 58.2, "mean": 60.7}, "mean_speed_1e5_m_s": 3.67, "ballistic_conductance_1e15_S_m2": {"(001)": 0.12, "(100)": 0.0796, "(010)": 0.153, "(110)": 0.108, "(101)": 0.119, "(011)": 0.124, "(111)": 0.122}}, "HSE06": {"rho_lambda_1e-16_ohm_m2": {"along a": 131.0, "along b": 48.7, "along c": 69.4, "mean": 70.5}, "mean_speed_1e5_m_s": 4.38, "ballistic_conductance_1e15_S_m2": {"(001)": 0.101, "(100)": 0.0707, "(010)": 0.132, "(110)": 0.0936, "(101)": 0.101, "(011)": 0.105, "(111)": 0.104}}, "r²SCAN with spin–orbit coupling": {"rho_lambda_1e-16_ohm_m2": {"along a": 117.0, "along b": 43.4, "along c": 59.1, "mean": 61.8}, "mean_speed_1e5_m_s": 3.55, "ballistic_conductance_1e15_S_m2": {"(001)": 0.118, "(100)": 0.0793, "(010)": 0.15, "(110)": 0.106, "(101)": 0.117, "(011)": 0.122, "(111)": 0.12}}}, "at_0_K": {"Hall_coefficient_1e-10_m3_C": {"r²SCAN": {"equal_mean_free_paths": {"field along a": -14.6, "field along b": -1.21, "field along c": -61.4, "mean": -25.7}, "equal_relaxation_times": {"field along a": -31.3, "field along b": -8.0, "field along c": -59.3, "mean": -32.9}}, "PBEsol": {"equal_mean_free_paths": {"field along a": -12.1, "field along b": 0.515, "field along c": -47.7, "mean": -19.8}, "equal_relaxation_times": {"field along a": -27.7, "field along b": -5.38, "field along c": -46.4, "mean": -26.5}}, "LAK": {"equal_mean_free_paths": {"field along a": -15.8, "field along b": 6.98, "field along c": -60.0, "mean": -22.9}, "equal_relaxation_times": {"field along a": -31.9, "field along b": -4.09, "field along c": -59.8, "mean": -31.9}}, "HSE06": {"equal_mean_free_paths": {"field along a": -7.62, "field along b": 6.63, "field along c": -60.3, "mean": -20.4}, "equal_relaxation_times": {"field along a": -29.4, "field along b": -8.48, "field along c": -60.1, "mean": -32.7}}, "r²SCAN with spin–orbit coupling": {"equal_mean_free_paths": {"field along a": -14.7, "field along b": -3.87, "field along c": -57.3, "mean": -25.3}, "equal_relaxation_times": {"field along a": -30.2, "field along b": -9.99, "field along c": -55.5, "mean": -31.9}}}, "largest_change_of_a_component_with_finer_meshes_and_sheets_in_r²SCAN": {"equal_mean_free_paths": {"1e-10_m3_C": 0.059, "percent_of_the_largest_component": 0.1}, "equal_relaxation_times": {"1e-10_m3_C": 0.08, "percent_of_the_largest_component": 0.1}}}, "copper_calculated_likewise": {"Hall_coefficient_at_295_K_1e-10_m3_C": {"with_the_phonons'_scattering": {"r²SCAN": -0.399, "PBEsol": -0.389, "RPBE": -0.477}, "equal_mean_free_paths": {"r²SCAN": -0.357, "PBEsol": -0.358, "LAK": -0.35, "HSE06": -0.375}, "equal_relaxation_times": {"r²SCAN": -0.452, "PBEsol": -0.453, "LAK": -0.444, "HSE06": -0.472}}, "transverse_magnetoresistance_at_100_T_nm_percent": {"r²SCAN": 0.027, "PBEsol": 0.027, "LAK": 0.027, "HSE06": 0.028}}, "structure_in_r²SCAN": {"conventional_cell": {"lengths_A": [8.935, 13.2289, 3.4904], "angles_deg": [90.0, 90.0, 90.0]}, "primitive_vectors_A": [[8.935, 0.0, 0.0], [0.0, 13.2289, 0.0], [0.0, 0.0, 3.4904]], "fractional_sites": [["Ti", 0.0174, 0.2473, 0.0], ["Ti", 0.9826, 0.7527, 0.0], ["Ti", 0.4826, 0.7473, 0.5], ["Ti", 0.5174, 0.2527, 0.5], ["Ti", 0.1726, 0.9928, 0.0], ["Ti", 0.8274, 0.0072, 0.0], ["Ti", 0.3274, 0.4928, 0.5], ["Ti", 0.6726, 0.5072, 0.5], ["As", 0.1138, 0.442, 0.0], ["As", 0.8862, 0.558, 0.0], ["As", 0.3862, 0.942, 0.5], ["As", 0.6138, 0.058, 0.5], ["As", 0.2761, 0.8025, 0.0], ["As", 0.7239, 0.1975, 0.0], ["As", 0.2239, 0.3025, 0.5], ["As", 0.7761, 0.6975, 0.5], ["As", 0.3321, 0.164, 0.0], ["As", 0.6679, 0.836, 0.0], ["As", 0.1679, 0.664, 0.5], ["As", 0.8321, 0.336, 0.5], ["As", 0.4886, 0.5996, 0.0], ["As", 0.5114, 0.4004, 0.0], ["As", 0.0114, 0.0996, 0.5], ["As", 0.9886, 0.9004, 0.5]]}, "notes_on_the_results": {"doubts": ["In r²SCAN its ρλ differs 2.7-fold between directions, so a polycrystal's Hall coefficient can lie far from this mean."]}, "run_times": ["r²SCAN relaxation of the crystal, with a search for lower electronic states, in our DFT code (24 atoms): 1,353 s on 32 vCPUs (Intel Xeon).", "r²SCAN Fermi sheets at 295 K, with their orbits in a magnetic field, in our DFT code (24 atoms): 239 s on 16 vCPUs (Intel Xeon).", "r²SCAN Fermi sheets at 0 K, with their orbits in a magnetic field, in our DFT code, 2 runs (24 atoms): 56 to 227 s each on 16 vCPUs (AMD EPYC, Intel Xeon).", "PBEsol Fermi sheets at 295 K, with their orbits in a magnetic field, in our DFT code (24 atoms): 191 s on 16 vCPUs (Intel Xeon).", "PBEsol Fermi sheets at 0 K, with their orbits in a magnetic field, in our DFT code (24 atoms): 130 s on 16 vCPUs (Intel Xeon).", "LAK Fermi sheets at 295 K, with their orbits in a magnetic field, in our DFT code (24 atoms): 623 s on 16 vCPUs (Intel Xeon).", "LAK Fermi sheets at 0 K, with their orbits in a magnetic field, in our DFT code (24 atoms): 165 s on 16 vCPUs (Intel Xeon).", "HSE06 Fermi sheets at 295 K, with their orbits in a magnetic field, in our DFT code (24 atoms): 1,014 s on 16 vCPUs (Intel Xeon).", "HSE06 Fermi sheets at 0 K, with their orbits in a magnetic field, in our DFT code (24 atoms): 241 s on 16 vCPUs (AMD EPYC).", "r²SCAN with spin–orbit coupling Fermi sheets at 295 K, with their orbits in a magnetic field, in our DFT code, in which at least one calculation stopped for want of memory: 1,481 s on 16 vCPUs (Intel Xeon).", "r²SCAN with spin–orbit coupling Fermi sheets at 295 K, with their orbits in a magnetic field, in our DFT code (24 atoms): 661 s on 16 vCPUs (Intel Xeon).", "r²SCAN with spin–orbit coupling Fermi sheets at 0 K, with their orbits in a magnetic field, in our DFT code (24 atoms): 318 s on 16 vCPUs (AMD EPYC).", "r²SCAN with spin–orbit coupling Fermi sheets at 295 K, for the sum over their triangles, in our DFT code (24 atoms): 591 s on 16 vCPUs (AMD EPYC)."]}